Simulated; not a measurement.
{"formula": "Cs3GaTe4", "space_group": "Imm2", "property": "relaxed structure and formation energy", "method": {"name": "r²SCAN+rVV10", "program": "dft"}, "notes": ["The values with spin–orbit coupling rest on a further run, with no atom moved. All the others leave it out.", "The hull is built from a list of measured and predicted phases of these elements, in the same method. Most of those were relaxed by a learned potential and then loosely by DFT, which in a few left the potential's cell as it was.", "The states at the Fermi level are averaged over about 0.1 eV.", "A label such as Cs1 counts that element's sites, in the structure's order.", "The formation energy is relative to bcc Cs, α-Ga and trigonal Te.", "Our list of phases has no other structure of this formula, so none was compared."], "values": {"formation_energy_eV_per_atom": -0.902, "energy_above_hull_meV_per_atom": 97, "cohesive_energy_eV_per_atom": 2.82, "band_gap_eV": 0.0, "states_at_fermi_level_per_eV_per_atom": 0.4, "unenhanced_sommerfeld_coefficient_mJ_per_K2_per_mol_of_atoms": 0.95, "density_g_per_cm3": 4.29, "volume_Å3_per_atom": 47.31, "magnetic_order": "none", "formation_energy_with_spin_orbit_eV_per_atom": -0.902, "band_gap_with_spin_orbit_eV": 0.0, "states_at_fermi_level_with_spin_orbit_per_eV_per_atom": 0.42, "dimensions_of_bonding": 3, "is_polar": true, "nearest_neighbours_Å": {"Ga–Te": 2.56, "Cs–Ga": 3.68, "Cs–Te": 3.81}, "neighbours": {"Cs1": "2 Ga at 3.68 Å, 8 Te (2 at 3.81, 4 at 3.90 and 2 at 4.41 Å) and 2 Cs at 4.63 Å", "Cs2": "6 Te at 3.84 to 4.10 Å, 1 Ga at 4.38 Å and 1 Cs at 4.63 Å", "Ga": "4 Te (2 at 2.56 and 2 at 2.70 Å) and 2 Cs at 3.68 Å [GaTe₄, with angles of 74, 112 and 123°]", "Te1": "1 Ga at 2.70 Å, 1 Te at 2.91 Å (Ga–Te–Te 127°) and 4 Cs (1 at 3.81, 2 at 3.85 and 1 at 4.41 Å)", "Te2": "1 Ga at 2.56 Å and 6 Cs at 3.84 to 4.10 Å"}, "lowest_mixture_of_other_formulas": [{"formula": "Cs2Te2", "space_group": "Pbam", "share_of_atoms": 0.5, "formation_energy_eV_per_atom": -1.103, "structure_is_from": "the Materials Project"}, {"formula": "CsGaTe2", "space_group": "C2/c", "share_of_atoms": 0.5, "formation_energy_eV_per_atom": -0.895, "structure_is_from": "the Materials Project"}], "energy_above_that_mixture_meV_per_atom": 97}, "structure": {"cell": {"a": 6.172, "b": 15.965, "c": 7.682}, "sites": [["Cs", "2a", 0, 0, 0], ["Cs", "4d", 0, 0.2845, 0.1138], ["Ga", "2b", 0, 0.5, 0.7616], ["Te", "4c", 0.2359, 0, 0.5423], ["Te", "4d", 0, 0.3587, 0.603]], "relaxed_in": "r²SCAN+rVV10", "before_relaxation": {"source": "a calculated one from the Alexandria database", "space_group": "Imm2", "cell": {"a": 6.168, "b": 16.259, "c": 8.168}, "sites": [["Cs", "2a", 0, 0, 0], ["Cs", "4d", 0, 0.2869, 0.1606], ["Ga", "2b", 0, 0.5, 0.7833], ["Te", "4c", 0.2417, 0, 0.5555], ["Te", "4d", 0, 0.3592, 0.634]]}}, "notes_on_the_results": {"notes": ["DFT reaches this structure both by itself and after a learned potential has taken the relaxation's first steps. No distortion of lower symmetry was looked for, except any that an order of spins or orbitals brings, so the crystal may be unstable against one.", "The relaxation ended with a net 0.16 μB in its cell of 8 atoms, which counts as only a trace, so the final run had no spin."], "on_the_method": {"known_error": "On compounds with a large volume per atom in our tests, it missed measured formation enthalpies by 0.06 eV per atom and volumes by 1.7% on average. Its competing phases and elements may have used any of our builds. Put on one zero, their energies agreed within 0.13 meV per atom in nine of ten, but about one magnetic run in fifty ended in another state."}}, "run_times": {"relaxation_and_ground_state": ["The learned potential PET-MAD, first guess at the structure, which DFT may not use (8 atoms): 19 s on 4 vCPUs (Intel Xeon).", "r²SCAN+rVV10 single point, 4 runs (8 atoms): from 20 s (24 k-points, spin-polarised) to 34 s (96 k-points, spin-polarised, light settings) on 4 vCPUs (Intel Xeon), summing to 1.8 min.", "r²SCAN+rVV10 relaxation, 6 runs (8 atoms): from 11 s (48 k-points, spin-polarised, 2 steps) to 1.7 min (120 k-points, spin-polarised, 7 steps) on 16 vCPUs (Intel Xeon), summing to 5.6 min.", "r²SCAN+rVV10 single point with band energies (8 atoms, 120 k-points, bands at 123 k-points): 39 s on 16 vCPUs (Intel Xeon).", "r²SCAN+rVV10 single point with density of states (8 atoms, 48 k-points, 384-point k-mesh for the density of states): 26 s on 16 vCPUs (Intel Xeon).", "r²SCAN+rVV10+SOC single point with density of states (8 atoms, 48 k-points, 384-point k-mesh for the density of states): 62 s on 16 vCPUs (Intel Xeon).", "Together these used 2.2 vCPU-hours."]}}